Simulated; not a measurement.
{"series": "Core levels after adsorption of SiH2(NHtBu)2 on bare oxides", "what_changes": "the oxide", "about": "These values are gathered from the members' own records, and the series may have further members that aren't given here. A pair of members is compared in the methods that have both. The methods disagree on it if two put it in opposite orders, each by more than any stated margin, and it's otherwise too close to tell if one is within that margin. Signs are counted likewise. A percentage is null where the mean size is within the margin. Agreement between methods doesn't show that they're right.", "quantities": [{"quantity": "Si 2p3/2 binding energy from the clean face's vacuum level, in eV", "methods_and_checks": ["Plane-wave PAW DFT in VASP 6.6.1, as the difference of total energies with and without a core hole, corrected on a surface for the hole's periodic images. Each functional takes the same structure, which r²SCAN+rVV10 in our DFT code relaxed, mostly from a learned potential's proposal. Each element's binding energies are tied to one measured line, so the functionals' agreement on their size shows little, and it's their changes between members that test them. The runs have a frozen core, and on our test molecules r²SCAN's 2p shifts of Al, Si, P and S were on average 6 to 7% larger than all-electron PySCF's, by up to 0.6 eV, and some metals' were off by as large a share or more. A small shift whose initial- and final-state parts nearly cancel can be off by a larger one. A member with unlike atoms of an element gives the sort that its note names. Unless the quantity names an element, that atom can be of another element from one member to the next, as the one that binds comes first. Outside metals each face has its own zero, its vacuum level, so a change of binding energy between faces includes that of their potentials, and spectra wouldn't show it as it stands. Members can differ in their site and coverage, and their own records have the known errors."], "members": [{"member": "bare MgO(100)", "note": "2p3/2 of Si in SiH2(NHtBu)2, bonded to 2 H and 2 N, and to O of the surface; its sort is unchecked against measurements", "r²SCAN": 105.5, "HSE06": 105.52, "PBEsol": 105.41}, {"member": "bare α-Al₂O₃(0001)", "note": "2p3/2 of Si in SiH2(NHtBu)2, bonded to 2 H and 2 N, and to O of the surface; its own record has a doubt; its sort is unchecked against measurements", "r²SCAN": 106.63, "HSE06": 106.69, "PBEsol": 106.53}, {"member": "bare monoclinic ZrO₂(-111)", "note": "2p3/2 of Si in SiH2(NHtBu)2, bonded to 2 H and 2 N, and to O of the surface; its sort is unchecked against measurements", "r²SCAN": 106.55, "HSE06": 106.64, "PBEsol": 106.43}, {"member": "bare monoclinic HfO₂(-111)", "note": "2p3/2 of Si in SiH2(NHtBu)2, bonded to 2 H and 2 N, and to O of the surface; its sort is unchecked against measurements", "r²SCAN": 106.81, "HSE06": 106.9, "PBEsol": 106.68}], "agreement": {"margin": 0.1, "all methods": {"on_each_member's_sign": {"agree": 4, "disagree": 0}, "on_each_pair's_order": {"agree": 5, "disagree": 0, "too_close_to_tell": 1}}, "HSE06 against r²SCAN": {"on_each_member's_sign": {"agree": 4, "disagree": 0}, "on_each_pair's_order": {"agree": 5, "disagree": 0, "too_close_to_tell": 1}, "mean_difference": 0.065, "mean_absolute_difference_as_percent_of_the_mean_size": 0.1, "mean_absolute_difference_in_changes_between_members_as_percent_of_their_mean_size": 6.0}, "PBEsol against r²SCAN": {"on_each_member's_sign": {"agree": 4, "disagree": 0}, "on_each_pair's_order": {"agree": 5, "disagree": 0, "too_close_to_tell": 1}, "mean_difference": -0.11, "mean_absolute_difference_as_percent_of_the_mean_size": 0.1, "mean_absolute_difference_in_changes_between_members_as_percent_of_their_mean_size": 3.5}}}, {"quantity": "shift from free SiH2(NHtBu)2's Si bonded to 2 H and 2 N, in eV", "methods_and_checks": ["Plane-wave PAW DFT in VASP 6.6.1, as the difference of total energies with and without a core hole, corrected on a surface for the hole's periodic images. Each functional takes the same structure, which r²SCAN+rVV10 in our DFT code relaxed, mostly from a learned potential's proposal. Each element's binding energies are tied to one measured line, so the functionals' agreement on their size shows little, and it's their changes between members that test them. The runs have a frozen core, and on our test molecules r²SCAN's 2p shifts of Al, Si, P and S were on average 6 to 7% larger than all-electron PySCF's, by up to 0.6 eV, and some metals' were off by as large a share or more. A small shift whose initial- and final-state parts nearly cancel can be off by a larger one. A member with unlike atoms of an element gives the sort that its note names. Unless the quantity names an element, that atom can be of another element from one member to the next, as the one that binds comes first. Outside metals each face has its own zero, its vacuum level, so a change of binding energy between faces includes that of their potentials, and spectra wouldn't show it as it stands. Members can differ in their site and coverage, and their own records have the known errors."], "members": [{"member": "bare MgO(100)", "note": "2p3/2 of Si in SiH2(NHtBu)2, bonded to 2 H and 2 N, and to O of the surface; counted from free SiH2(NHtBu)2's Si bonded to 2 H and 2 N; its sort is unchecked against measurements", "r²SCAN": -0.77, "HSE06": -0.78, "PBEsol": -0.8}, {"member": "bare α-Al₂O₃(0001)", "note": "2p3/2 of Si in SiH2(NHtBu)2, bonded to 2 H and 2 N, and to O of the surface; counted from free SiH2(NHtBu)2's Si bonded to 2 H and 2 N; its own record has a doubt; its sort is unchecked against measurements", "r²SCAN": 0.36, "HSE06": 0.38, "PBEsol": 0.32}, {"member": "bare monoclinic ZrO₂(-111)", "note": "2p3/2 of Si in SiH2(NHtBu)2, bonded to 2 H and 2 N, and to O of the surface; counted from free SiH2(NHtBu)2's Si bonded to 2 H and 2 N; its sort is unchecked against measurements", "r²SCAN": 0.28, "HSE06": 0.34, "PBEsol": 0.22}, {"member": "bare monoclinic HfO₂(-111)", "note": "2p3/2 of Si in SiH2(NHtBu)2, bonded to 2 H and 2 N, and to O of the surface; counted from free SiH2(NHtBu)2's Si bonded to 2 H and 2 N; its sort is unchecked against measurements", "r²SCAN": 0.54, "HSE06": 0.59, "PBEsol": 0.47}], "agreement": {"margin": 0.1, "all methods": {"on_each_member's_sign": {"agree": 4, "disagree": 0}, "on_each_pair's_order": {"agree": 5, "disagree": 0, "too_close_to_tell": 1}}, "HSE06 against r²SCAN": {"on_each_member's_sign": {"agree": 4, "disagree": 0}, "on_each_pair's_order": {"agree": 5, "disagree": 0, "too_close_to_tell": 1}, "mean_difference": 0.03, "mean_absolute_difference_as_percent_of_the_mean_size": 7.2, "mean_absolute_difference_in_changes_between_members_as_percent_of_their_mean_size": 6.0}, "PBEsol against r²SCAN": {"on_each_member's_sign": {"agree": 4, "disagree": 0}, "on_each_pair's_order": {"agree": 5, "disagree": 0, "too_close_to_tell": 1}, "mean_difference": -0.05, "mean_absolute_difference_as_percent_of_the_mean_size": 10.3, "mean_absolute_difference_in_changes_between_members_as_percent_of_their_mean_size": 3.5}}}, {"quantity": "N 1s binding energy from the clean face's vacuum level, in eV", "methods_and_checks": ["Plane-wave PAW DFT in VASP 6.6.1, as the difference of total energies with and without a core hole, corrected on a surface for the hole's periodic images. Each functional takes the same structure, which r²SCAN+rVV10 in our DFT code relaxed, mostly from a learned potential's proposal. Each element's binding energies are tied to one measured line, so the functionals' agreement on their size shows little, and it's their changes between members that test them. The runs have a frozen core, and on our test molecules r²SCAN's 2p shifts of Al, Si, P and S were on average 6 to 7% larger than all-electron PySCF's, by up to 0.6 eV, and some metals' were off by as large a share or more. A small shift whose initial- and final-state parts nearly cancel can be off by a larger one. A member with unlike atoms of an element gives the sort that its note names. Unless the quantity names an element, that atom can be of another element from one member to the next, as the one that binds comes first. Outside metals each face has its own zero, its vacuum level, so a change of binding energy between faces includes that of their potentials, and spectra wouldn't show it as it stands. Members can differ in their site and coverage, and their own records have the known errors."], "members": [{"member": "bare MgO(100)", "note": "1s of N in SiH2(NHtBu)2, bonded to H, C and Si, and to Mg of the surface; its sort is unchecked against measurements", "r²SCAN": 402.63, "HSE06": 402.64, "PBEsol": 402.75}, {"member": "bare α-Al₂O₃(0001)", "note": "1s of N in SiH2(NHtBu)2, bonded to H, C and Si, and to Al of the surface; its own record has a doubt; its sort is unchecked against measurements", "r²SCAN": 403.43, "HSE06": 403.48, "PBEsol": 403.55}, {"member": "bare monoclinic ZrO₂(-111)", "note": "1s of N in SiH2(NHtBu)2, bonded to H, C and Si, and to Zr of the surface; the mean of 1 at 403.14 and 1 at 403.56 in r²SCAN; its sort is unchecked against measurements", "r²SCAN": 403.35, "HSE06": 403.44, "PBEsol": 403.46}, {"member": "bare monoclinic HfO₂(-111)", "note": "1s of N in SiH2(NHtBu)2, bonded to H, C and Si, and to Hf of the surface; its sort is unchecked against measurements", "r²SCAN": 403.39, "HSE06": 403.47, "PBEsol": 403.49}], "agreement": {"margin": 0.1, "all methods": {"on_each_member's_sign": {"agree": 4, "disagree": 0}, "on_each_pair's_order": {"agree": 3, "disagree": 0, "too_close_to_tell": 3}}, "HSE06 against r²SCAN": {"on_each_member's_sign": {"agree": 4, "disagree": 0}, "on_each_pair's_order": {"agree": 3, "disagree": 0, "too_close_to_tell": 3}, "mean_difference": 0.0575, "mean_absolute_difference_as_percent_of_the_mean_size": 0.0, "mean_absolute_difference_in_changes_between_members_as_percent_of_their_mean_size": 11.1}, "PBEsol against r²SCAN": {"on_each_member's_sign": {"agree": 4, "disagree": 0}, "on_each_pair's_order": {"agree": 3, "disagree": 0, "too_close_to_tell": 3}, "mean_difference": 0.112, "mean_absolute_difference_as_percent_of_the_mean_size": 0.0, "mean_absolute_difference_in_changes_between_members_as_percent_of_their_mean_size": 2.9}}}, {"quantity": "shift from free SiH2(NHtBu)2's N bonded to H, C and Si, in eV", "methods_and_checks": ["Plane-wave PAW DFT in VASP 6.6.1, as the difference of total energies with and without a core hole, corrected on a surface for the hole's periodic images. Each functional takes the same structure, which r²SCAN+rVV10 in our DFT code relaxed, mostly from a learned potential's proposal. Each element's binding energies are tied to one measured line, so the functionals' agreement on their size shows little, and it's their changes between members that test them. The runs have a frozen core, and on our test molecules r²SCAN's 2p shifts of Al, Si, P and S were on average 6 to 7% larger than all-electron PySCF's, by up to 0.6 eV, and some metals' were off by as large a share or more. A small shift whose initial- and final-state parts nearly cancel can be off by a larger one. A member with unlike atoms of an element gives the sort that its note names. Unless the quantity names an element, that atom can be of another element from one member to the next, as the one that binds comes first. Outside metals each face has its own zero, its vacuum level, so a change of binding energy between faces includes that of their potentials, and spectra wouldn't show it as it stands. Members can differ in their site and coverage, and their own records have the known errors."], "members": [{"member": "bare MgO(100)", "note": "1s of N in SiH2(NHtBu)2, bonded to H, C and Si, and to Mg of the surface; counted from free SiH2(NHtBu)2's N bonded to H, C and Si; its sort is unchecked against measurements", "r²SCAN": -0.92, "HSE06": -0.92, "PBEsol": -0.91}, {"member": "bare α-Al₂O₃(0001)", "note": "1s of N in SiH2(NHtBu)2, bonded to H, C and Si, and to Al of the surface; counted from free SiH2(NHtBu)2's N bonded to H, C and Si; its own record has a doubt; its sort is unchecked against measurements", "r²SCAN": -0.13, "HSE06": -0.08, "PBEsol": -0.12}, {"member": "bare monoclinic ZrO₂(-111)", "note": "1s of N in SiH2(NHtBu)2, bonded to H, C and Si, and to Zr of the surface; the mean of 1 at -0.40 and 1 at -0.01 in r²SCAN; counted from free SiH2(NHtBu)2's N bonded to H, C and Si; its sort is unchecked against measurements", "r²SCAN": -0.21, "HSE06": -0.12, "PBEsol": -0.2}, {"member": "bare monoclinic HfO₂(-111)", "note": "1s of N in SiH2(NHtBu)2, bonded to H, C and Si, and to Hf of the surface; counted from free SiH2(NHtBu)2's N bonded to H, C and Si; its sort is unchecked against measurements", "r²SCAN": -0.17, "HSE06": -0.09, "PBEsol": -0.17}], "agreement": {"margin": 0.1, "all methods": {"on_each_member's_sign": {"agree": 2, "disagree": 0, "too_close_to_tell": 2}, "on_each_pair's_order": {"agree": 3, "disagree": 0, "too_close_to_tell": 3}}, "HSE06 against r²SCAN": {"on_each_member's_sign": {"agree": 2, "disagree": 0, "too_close_to_tell": 2}, "on_each_pair's_order": {"agree": 3, "disagree": 0, "too_close_to_tell": 3}, "mean_difference": 0.055, "mean_absolute_difference_as_percent_of_the_mean_size": 15.4, "mean_absolute_difference_in_changes_between_members_as_percent_of_their_mean_size": 12.4}, "PBEsol against r²SCAN": {"on_each_member's_sign": {"agree": 4, "disagree": 0}, "on_each_pair's_order": {"agree": 3, "disagree": 0, "too_close_to_tell": 3}, "mean_difference": 0.0075, "mean_absolute_difference_as_percent_of_the_mean_size": 2.1, "mean_absolute_difference_in_changes_between_members_as_percent_of_their_mean_size": 1.2}}}, {"quantity": "C 1s binding energy from the clean face's vacuum level, in eV", "methods_and_checks": ["Plane-wave PAW DFT in VASP 6.6.1, as the difference of total energies with and without a core hole, corrected on a surface for the hole's periodic images. Each functional takes the same structure, which r²SCAN+rVV10 in our DFT code relaxed, mostly from a learned potential's proposal. Each element's binding energies are tied to one measured line, so the functionals' agreement on their size shows little, and it's their changes between members that test them. The runs have a frozen core, and on our test molecules r²SCAN's 2p shifts of Al, Si, P and S were on average 6 to 7% larger than all-electron PySCF's, by up to 0.6 eV, and some metals' were off by as large a share or more. A small shift whose initial- and final-state parts nearly cancel can be off by a larger one. A member with unlike atoms of an element gives the sort that its note names. Unless the quantity names an element, that atom can be of another element from one member to the next, as the one that binds comes first. Outside metals each face has its own zero, its vacuum level, so a change of binding energy between faces includes that of their potentials, and spectra wouldn't show it as it stands. Members can differ in their site and coverage, and their own records have the known errors."], "members": [{"member": "bare MgO(100)", "note": "1s of C in SiH2(NHtBu)2, bonded to N and 3 C; its sort is unchecked against measurements", "r²SCAN": 290.56, "HSE06": 290.61, "PBEsol": 290.66}, {"member": "bare α-Al₂O₃(0001)", "note": "1s of C in SiH2(NHtBu)2, bonded to N and 3 C; its own record has a doubt; its sort is unchecked against measurements", "r²SCAN": 291.11, "HSE06": 291.19, "PBEsol": 291.21}, {"member": "bare monoclinic ZrO₂(-111)", "note": "1s of C in SiH2(NHtBu)2, bonded to N and 3 C; its sort is unchecked against measurements", "r²SCAN": 291.02, "HSE06": 291.13, "PBEsol": 291.11}, {"member": "bare monoclinic HfO₂(-111)", "note": "1s of C in SiH2(NHtBu)2, bonded to N and 3 C; its sort is unchecked against measurements", "r²SCAN": 291.2, "HSE06": 291.29, "PBEsol": 291.28}], "agreement": {"margin": 0.1, "all methods": {"on_each_member's_sign": {"agree": 4, "disagree": 0}, "on_each_pair's_order": {"agree": 4, "disagree": 0, "too_close_to_tell": 2}}, "HSE06 against r²SCAN": {"on_each_member's_sign": {"agree": 4, "disagree": 0}, "on_each_pair's_order": {"agree": 4, "disagree": 0, "too_close_to_tell": 2}, "mean_difference": 0.0825, "mean_absolute_difference_as_percent_of_the_mean_size": 0.0, "mean_absolute_difference_in_changes_between_members_as_percent_of_their_mean_size": 9.5}, "PBEsol against r²SCAN": {"on_each_member's_sign": {"agree": 4, "disagree": 0}, "on_each_pair's_order": {"agree": 4, "disagree": 0, "too_close_to_tell": 2}, "mean_difference": 0.0925, "mean_absolute_difference_as_percent_of_the_mean_size": 0.0, "mean_absolute_difference_in_changes_between_members_as_percent_of_their_mean_size": 3.5}}}, {"quantity": "shift from free SiH2(NHtBu)2's C bonded to N and 3 C, in eV", "methods_and_checks": ["Plane-wave PAW DFT in VASP 6.6.1, as the difference of total energies with and without a core hole, corrected on a surface for the hole's periodic images. Each functional takes the same structure, which r²SCAN+rVV10 in our DFT code relaxed, mostly from a learned potential's proposal. Each element's binding energies are tied to one measured line, so the functionals' agreement on their size shows little, and it's their changes between members that test them. The runs have a frozen core, and on our test molecules r²SCAN's 2p shifts of Al, Si, P and S were on average 6 to 7% larger than all-electron PySCF's, by up to 0.6 eV, and some metals' were off by as large a share or more. A small shift whose initial- and final-state parts nearly cancel can be off by a larger one. A member with unlike atoms of an element gives the sort that its note names. Unless the quantity names an element, that atom can be of another element from one member to the next, as the one that binds comes first. Outside metals each face has its own zero, its vacuum level, so a change of binding energy between faces includes that of their potentials, and spectra wouldn't show it as it stands. Members can differ in their site and coverage, and their own records have the known errors."], "members": [{"member": "bare MgO(100)", "note": "1s of C in SiH2(NHtBu)2, bonded to N and 3 C; counted from free SiH2(NHtBu)2's C bonded to N and 3 C; its sort is unchecked against measurements", "r²SCAN": -0.84, "HSE06": -0.85, "PBEsol": -0.85}, {"member": "bare α-Al₂O₃(0001)", "note": "1s of C in SiH2(NHtBu)2, bonded to N and 3 C; counted from free SiH2(NHtBu)2's C bonded to N and 3 C; its own record has a doubt; its sort is unchecked against measurements", "r²SCAN": -0.29, "HSE06": -0.28, "PBEsol": -0.3}, {"member": "bare monoclinic ZrO₂(-111)", "note": "1s of C in SiH2(NHtBu)2, bonded to N and 3 C; counted from free SiH2(NHtBu)2's C bonded to N and 3 C; its sort is unchecked against measurements", "r²SCAN": -0.38, "HSE06": -0.34, "PBEsol": -0.4}, {"member": "bare monoclinic HfO₂(-111)", "note": "1s of C in SiH2(NHtBu)2, bonded to N and 3 C; counted from free SiH2(NHtBu)2's C bonded to N and 3 C; its sort is unchecked against measurements", "r²SCAN": -0.21, "HSE06": -0.18, "PBEsol": -0.23}], "agreement": {"margin": 0.1, "all methods": {"on_each_member's_sign": {"agree": 4, "disagree": 0}, "on_each_pair's_order": {"agree": 4, "disagree": 0, "too_close_to_tell": 2}}, "HSE06 against r²SCAN": {"on_each_member's_sign": {"agree": 4, "disagree": 0}, "on_each_pair's_order": {"agree": 4, "disagree": 0, "too_close_to_tell": 2}, "mean_difference": 0.0175, "mean_absolute_difference_as_percent_of_the_mean_size": 5.2, "mean_absolute_difference_in_changes_between_members_as_percent_of_their_mean_size": 8.6}, "PBEsol against r²SCAN": {"on_each_member's_sign": {"agree": 4, "disagree": 0}, "on_each_pair's_order": {"agree": 4, "disagree": 0, "too_close_to_tell": 2}, "mean_difference": -0.015, "mean_absolute_difference_as_percent_of_the_mean_size": 3.5, "mean_absolute_difference_in_changes_between_members_as_percent_of_their_mean_size": 2.0}}}, {"quantity": "shift from free SiH2(NHtBu)2's C bonded to 3 H and C, in eV", "methods_and_checks": ["Plane-wave PAW DFT in VASP 6.6.1, as the difference of total energies with and without a core hole, corrected on a surface for the hole's periodic images. Each functional takes the same structure, which r²SCAN+rVV10 in our DFT code relaxed, mostly from a learned potential's proposal. Each element's binding energies are tied to one measured line, so the functionals' agreement on their size shows little, and it's their changes between members that test them. The runs have a frozen core, and on our test molecules r²SCAN's 2p shifts of Al, Si, P and S were on average 6 to 7% larger than all-electron PySCF's, by up to 0.6 eV, and some metals' were off by as large a share or more. A small shift whose initial- and final-state parts nearly cancel can be off by a larger one. A member with unlike atoms of an element gives the sort that its note names. Unless the quantity names an element, that atom can be of another element from one member to the next, as the one that binds comes first. Outside metals each face has its own zero, its vacuum level, so a change of binding energy between faces includes that of their potentials, and spectra wouldn't show it as it stands. Members can differ in their site and coverage, and their own records have the known errors."], "members": [{"member": "bare MgO(100)", "note": "1s of C in SiH2(NHtBu)2, bonded to 3 H and C; counted from free SiH2(NHtBu)2's C bonded to 3 H and C; its sort is unchecked against measurements", "r²SCAN": -0.86, "HSE06": -0.85, "PBEsol": -0.86}, {"member": "bare α-Al₂O₃(0001)", "note": "1s of C in SiH2(NHtBu)2, bonded to 3 H and C; counted from free SiH2(NHtBu)2's C bonded to 3 H and C; its own record has a doubt; its sort is unchecked against measurements", "r²SCAN": -0.44, "HSE06": -0.43, "PBEsol": -0.45}, {"member": "bare monoclinic ZrO₂(-111)", "note": "1s of C in SiH2(NHtBu)2, bonded to 3 H and C; counted from free SiH2(NHtBu)2's C bonded to 3 H and C; its sort is unchecked against measurements", "r²SCAN": -0.35, "HSE06": -0.32, "PBEsol": -0.36}, {"member": "bare monoclinic HfO₂(-111)", "note": "1s of C in SiH2(NHtBu)2, bonded to 3 H and C; counted from free SiH2(NHtBu)2's C bonded to 3 H and C; its sort is unchecked against measurements", "r²SCAN": -0.22, "HSE06": -0.19, "PBEsol": -0.24}], "agreement": {"margin": 0.1, "all methods": {"on_each_member's_sign": {"agree": 4, "disagree": 0}, "on_each_pair's_order": {"agree": 5, "disagree": 0, "too_close_to_tell": 1}}, "HSE06 against r²SCAN": {"on_each_member's_sign": {"agree": 4, "disagree": 0}, "on_each_pair's_order": {"agree": 5, "disagree": 0, "too_close_to_tell": 1}, "mean_difference": 0.02, "mean_absolute_difference_as_percent_of_the_mean_size": 4.3, "mean_absolute_difference_in_changes_between_members_as_percent_of_their_mean_size": 4.0}, "PBEsol against r²SCAN": {"on_each_member's_sign": {"agree": 4, "disagree": 0}, "on_each_pair's_order": {"agree": 5, "disagree": 0, "too_close_to_tell": 1}, "mean_difference": -0.01, "mean_absolute_difference_as_percent_of_the_mean_size": 2.1, "mean_absolute_difference_in_changes_between_members_as_percent_of_their_mean_size": 3.0}}}, {"quantity": "shift from the substrate's own line, of a surface atom that the species has changed, in eV", "methods_and_checks": ["Plane-wave PAW DFT in VASP 6.6.1, as the difference of total energies with and without a core hole, corrected on a surface for the hole's periodic images. Each functional takes the same structure, which r²SCAN+rVV10 in our DFT code relaxed, mostly from a learned potential's proposal. Each element's binding energies are tied to one measured line, so the functionals' agreement on their size shows little, and it's their changes between members that test them. The runs have a frozen core, and on our test molecules r²SCAN's 2p shifts of Al, Si, P and S were on average 6 to 7% larger than all-electron PySCF's, by up to 0.6 eV, and some metals' were off by as large a share or more. A small shift whose initial- and final-state parts nearly cancel can be off by a larger one. A member with unlike atoms of an element gives the sort that its note names. Unless the quantity names an element, that atom can be of another element from one member to the next, as the one that binds comes first. Outside metals each face has its own zero, its vacuum level, so a change of binding energy between faces includes that of their potentials, and spectra wouldn't show it as it stands. Members can differ in their site and coverage, and their own records have the known errors."], "members": [{"member": "bare MgO(100)", "note": "2p3/2 of surface Mg bonded to 5 O, and to N of the species; its sort is unchecked against measurements", "r²SCAN": 0.59, "HSE06": 0.63, "PBEsol": 0.57}, {"member": "bare α-Al₂O₃(0001)", "note": "1s of surface O bonded to 2 Al, and to Si of the species; its own record has a doubt; its sort is unchecked against measurements", "r²SCAN": 1.36, "HSE06": 1.39, "PBEsol": 1.31}, {"member": "bare monoclinic ZrO₂(-111)", "note": "3d5/2 of surface Zr bonded to 6 O, and to N of the species; its sort is unchecked against measurements", "r²SCAN": -0.07, "HSE06": -0.06, "PBEsol": -0.08}, {"member": "bare monoclinic HfO₂(-111)", "note": "4f7/2 of surface Hf bonded to 6 O, and to N of the species; its sort is unchecked against measurements", "r²SCAN": -0.04, "HSE06": -0.02, "PBEsol": -0.04}], "agreement": {"margin": 0.1, "all methods": {"on_each_member's_sign": {"agree": 2, "disagree": 0, "too_close_to_tell": 2}, "on_each_pair's_order": {"agree": 5, "disagree": 0, "too_close_to_tell": 1}}, "HSE06 against r²SCAN": {"on_each_member's_sign": {"agree": 2, "disagree": 0, "too_close_to_tell": 2}, "on_each_pair's_order": {"agree": 5, "disagree": 0, "too_close_to_tell": 1}, "mean_difference": 0.025, "mean_absolute_difference_as_percent_of_the_mean_size": 4.9, "mean_absolute_difference_in_changes_between_members_as_percent_of_their_mean_size": 2.0}, "PBEsol against r²SCAN": {"on_each_member's_sign": {"agree": 2, "disagree": 0, "too_close_to_tell": 2}, "on_each_pair's_order": {"agree": 5, "disagree": 0, "too_close_to_tell": 1}, "mean_difference": -0.02, "mean_absolute_difference_as_percent_of_the_mean_size": 3.9, "mean_absolute_difference_in_changes_between_members_as_percent_of_their_mean_size": 3.3}}}]}